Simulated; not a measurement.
{"material": "amorphous Si₆₂N₃₈ at 2.821 g/cm³", "family": "covalent amorphous films", "design": {"base": "Si", "second": "N", "second_percent": 38, "third": null, "third_percent": 0, "fourth": null, "fourth_percent": 0, "packing": 104}, "nominal_atomic_percent": {"N": 38.0, "Si": 62.0}, "method": "One cell of this glass, which learned potentials quenched from the melt and DFT then relaxed. One cell's values scatter about the glass's. Springs hindered gas molecules from forming while it was hot, and where there is Si they also hinder any O from bonding to C or H. The density is an input. So fast a quench leaves far more dangling bonds than a real film has, and the composition may really crystallise or unmix. VASP then calculated the cells in r²SCAN+rVV10 at one k-point, without spin. A cell counts as relaxed if no force is over 0.15 eV/Å. A learned potential proposes how the ions follow a strain or a field, and directions in which it slides are pinned. That can leave one cell's modulus a fifth too high. The moduli are Voigt's averages, an upper bound. Neighbours are counted within 0.4 Å of the sum of their covalent radii but not across four-membered rings, and their means are over the atoms other than hydrogen. The mean bond length averages each kind of bond's median, and leaves out bonds to hydrogen. The formation energy is from the elements' crystals and molecules, whose runs had their own cutoff and k-meshes, with no correction. The electrons' responses are plain r²SCAN's. The spectrum is of independent electrons on a finer mesh, with the empty bands raised by HSE06's shift. The index is at 633 nm, from ε∞ in a finite field, with that spectrum's dispersion. A defect's absorption can pull a cell's index below √ε∞.", "check_against_measurements": {"summary": "Against measurements on deposited films, at their measured densities, this method's mean error, and its root-mean-square error in a change, were: Young's modulus 15% high and 31% (9 cases, and 4 with no value); index 31% high and 76% (10 cases, and 7 with no value); dielectric constant κ 4% low and 23% (13 cases, and 1 with no value). Over amorphous materials of all sorts, they were 1% high and 2% for 50 bond lengths, and 1% high and 13% for 53 coordination numbers. The index did no better than predicting no change. No formation energy or thermal conductivity was compared.", "properties": {"Young's modulus": {"bar": "missed, with an error in a change of 31%, against a bar of 22% and 143% for predicting no change", "least_change_taken_as_resolved": "37%"}, "dielectric constant κ": {"bar": "missed, with an error in a change of 23%, against a bar of 15% and 40% for predicting no change", "least_change_taken_as_resolved": "27%"}, "mean bond length": {"bar": "missed, with an error in a change of 2.7% among films, against a bar of 2% and 22% for predicting no change", "least_change_taken_as_resolved": "4%"}, "mean coordination number": {"bar": "missed, with an error in a change of 13% (15% among films), against a bar of 10% and 69% for predicting no change", "least_change_taken_as_resolved": "17%"}}, "failed": {"refractive index": "an error in a change of 76%, against a bar of 3.5% and 18% for predicting no change"}}, "atoms_in_the_cell": {"N": 38, "Si": 62}, "density_g_per_cm3": 2.821, "youngs_modulus_gpa": 188.857, "mean_coordination": 3.64, "mean_bond_length_angstrom": 1.968, "formation_energy_ev_per_atom": -0.551, "pressure_gpa": 1.731, "bulk_modulus_gpa": 120.22, "shear_modulus_gpa": 76.264, "hse06_gap_between_levels_at_gamma_ev": 0.586, "failures": ["It gave no response to a field. Its ε∞ was very uneven or far too large, as a level in the gap can make it, and is left out."], "structure_from_the_learned_potential": {"cubic_cell_side_angstrom": 11.02, "positions_angstrom": {"N": [[1.701, 5.073, 6.513], [0.567, 7.497, 5.619], [7.141, 6.263, 1.17], [4.218, 4.242, 3.584], [2.577, 1.383, 9.064], [1.464, 8.658, 3.067], [5.693, 8.236, 6.152], [3.934, 10.661, 6.136], [9.892, 9.306, 3.973], [4.676, 5.616, 6.093], [1.736, 3.333, 0.005], [7.076, 9.236, 4.018], [7.606, 9.367, 8.109], [6.652, 0.248, 6.236], [2.99, 7.813, 6.553], [8.755, 8.607, 1.547], [1.602, 2.05, 6.262], [1.231, 10.214, 6.071], [8.784, 7.472, 9.992], [10.31, 8.693, 7.767], [0.081, 0.481, 8.19], [2.563, 9.648, 8.387], [10.44, 5.957, 7.968], [4.191, 9.017, 3.999], [8.451, 6.894, 3.674], [4.222, 3.528, 9.221], [9.395, 10.738, 6.237], [5.462, 0.387, 3.69], [5.718, 6.684, 3.719], [9.585, 10.034, 10.099], [5.026, 10.818, 8.694], [0.017, 0.86, 4.261], [2.672, 0.489, 3.979], [2.88, 6.528, 4.203], [0.598, 3.27, 8.523], [10.458, 1.553, 10.618], [8.352, 1.001, 8.55], [8.281, 0.632, 3.829]], "Si": [[8.427, 6.619, 5.57], [5.247, 3.666, 2.299], [8.012, 10.95, 7.222], [5.217, 2.722, 7.959], [0.182, 3.099, 10.237], [5.898, 4.578, 6.813], [3.328, 10.869, 9.318], [7.293, 2.309, 9.028], [5.104, 0.479, 7.085], [5.903, 0.34, 1.918], [1.032, 8.67, 1.318], [9.869, 0.573, 9.382], [7.141, 7.876, 6.999], [0.233, 1.684, 2.746], [9.113, 8.826, 9.02], [9.722, 3.464, 2.799], [4.425, 5.171, 9.866], [9.963, 9.614, 0.767], [2.036, 6.643, 5.736], [5.698, 8.279, 4.429], [2.708, 9.521, 6.715], [9.964, 0.844, 1.143], [2.528, 1.559, 2.617], [9.088, 5.939, 9.128], [9.378, 4.382, 10.717], [0.859, 4.958, 8.053], [4.295, 1.81, 1.121], [3.065, 7.98, 3.204], [1.343, 3.659, 5.516], [8.503, 8.618, 3.251], [4.551, 7.184, 6.904], [10.341, 7.236, 6.773], [4.076, 7.862, 1.079], [0.159, 8.132, 4.045], [5.059, 7.35, 9.129], [10.118, 4.184, 4.941], [1.245, 1.767, 7.947], [2.802, 8.313, 9.48], [6.068, 4.971, 0.525], [7.488, 3.098, 0.121], [2.052, 6.607, 0.706], [7.101, 5.971, 2.893], [6.007, 9.502, 9.252], [2.835, 9.729, 0.317], [7.856, 4.302, 5.614], [1.45, 0.663, 5.167], [10.139, 6.15, 3.476], [2.226, 6.072, 9.548], [7.977, 1.504, 2.191], [3.132, 2.591, 10.22], [2.554, 3.689, 3.455], [7.75, 7.712, 0.436], [5.975, 9.259, 0.547], [7.349, 3.678, 3.379], [10.843, 10.216, 7.082], [6.883, 10.942, 4.502], [1.681, 4.455, 1.412], [4.417, 5.712, 4.387], [4.063, 10.675, 4.39], [6.906, 5.952, 8.374], [10.513, 5.2, 1.47], [9.663, 10.947, 4.548]]}}, "structure_relaxed_by_dft": {"cubic_cell_side_angstrom": 11.02, "positions_angstrom": {"N": [[1.681, 5.078, 6.497], [0.558, 7.499, 5.585], [7.164, 6.242, 1.198], [4.273, 4.238, 3.577], [2.591, 1.409, 9.078], [1.459, 8.605, 3.005], [5.668, 8.258, 6.167], [3.922, 10.689, 6.145], [9.896, 9.333, 3.95], [4.637, 5.65, 6.1], [1.746, 3.323, 0.039], [7.076, 9.252, 4.016], [7.578, 9.342, 8.131], [6.639, 0.256, 6.244], [2.955, 7.842, 6.535], [8.784, 8.573, 1.55], [1.615, 2.061, 6.261], [1.214, 10.209, 6.047], [8.819, 7.44, 9.995], [10.3, 8.683, 7.752], [0.095, 0.485, 8.171], [2.506, 9.691, 8.384], [10.419, 5.944, 7.947], [4.19, 9.031, 4.003], [8.434, 6.896, 3.725], [4.248, 3.567, 9.283], [9.376, 10.717, 6.229], [5.453, 0.385, 3.677], [5.701, 6.713, 3.726], [9.6, 10.01, 10.084], [5.004, 10.803, 8.697], [0.0, 0.888, 4.286], [2.646, 0.47, 3.966], [2.89, 6.533, 4.19], [0.606, 3.277, 8.543], [10.492, 1.509, 10.622], [8.368, 0.966, 8.541], [8.269, 0.656, 3.815]], "Si": [[8.397, 6.649, 5.617], [5.335, 3.657, 2.293], [8.001, 10.943, 7.223], [5.278, 2.749, 8.029], [0.189, 3.082, 10.264], [5.852, 4.593, 6.81], [3.32, 10.876, 9.318], [7.538, 2.538, 8.799], [5.089, 0.533, 7.104], [5.882, 0.279, 1.898], [1.096, 8.612, 1.231], [9.875, 0.558, 9.365], [7.09, 7.872, 7.04], [0.185, 1.692, 2.755], [9.122, 8.796, 9.022], [9.574, 3.377, 2.778], [4.479, 5.236, 9.909], [10.034, 9.509, 0.728], [2.029, 6.648, 5.715], [5.7, 8.301, 4.439], [2.69, 9.546, 6.714], [10.078, 0.707, 1.124], [2.508, 1.598, 2.65], [9.046, 5.878, 9.088], [9.357, 4.345, 10.703], [0.845, 4.962, 8.047], [4.283, 1.797, 1.156], [3.08, 7.99, 3.184], [1.348, 3.665, 5.482], [8.504, 8.627, 3.255], [4.507, 7.213, 6.915], [10.338, 7.232, 6.752], [4.06, 7.912, 1.034], [0.151, 8.154, 4.012], [4.899, 7.436, 9.155], [10.13, 4.169, 4.883], [1.256, 1.782, 7.95], [2.698, 8.366, 9.514], [6.164, 4.926, 0.491], [7.521, 3.004, 0.1], [2.145, 6.542, 0.638], [7.076, 5.971, 2.929], [6.007, 9.509, 9.269], [2.854, 9.831, 0.37], [7.887, 4.313, 5.77], [1.443, 0.673, 5.176], [10.131, 6.176, 3.475], [2.219, 6.109, 9.472], [8.026, 1.308, 2.056], [3.15, 2.603, 10.241], [2.598, 3.719, 3.456], [7.788, 7.675, 0.431], [6.012, 9.229, 0.552], [7.354, 3.721, 3.518], [10.837, 10.216, 7.071], [6.876, 10.965, 4.508], [1.652, 4.458, 1.433], [4.418, 5.72, 4.384], [4.053, 10.687, 4.396], [6.859, 5.922, 8.43], [10.443, 5.113, 1.501], [9.649, 10.961, 4.547]]}}, "run_times": ["melt and quenches on learned NEPs in LAMMPS, and an anneal on PET-MAD-S 1.6, 6 runs (100 atoms): 3,993 to 5,210 s each on 4 vCPUs (AMD EPYC).", "r²SCAN+rVV10 relaxation in VASP, 6 runs (100 atoms): 553 to 1,040 s each on 16 vCPUs (AMD EPYC, Intel Xeon).", "r²SCAN response to a field in VASP, 4 runs (100 atoms): 766 to 2,353 s each on 16 vCPUs (AMD EPYC, Intel Xeon).", "r²SCAN+rVV10 force constants in VASP, 4 runs (100 atoms): 355 to 595 s each on 16 vCPUs (AMD EPYC).", "r²SCAN+rVV10 elastic constants in VASP, 6 runs (100 atoms): 586 to 1,538 s each on 16 vCPUs (AMD EPYC, Intel Xeon).", "HSE06 levels in VASP, 4 runs (100 atoms): 106 to 159 s each on 16 vCPUs (AMD EPYC).", "r²SCAN optical spectrum in VASP, 4 runs (100 atoms): 337 to 503 s each on 16 vCPUs (AMD EPYC)."]}